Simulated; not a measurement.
{"series": "on bare TiN(100): M(C₅H₅)₂ dissociates at its bond to Cp", "what_changes": "the central atom M", "about": "These values are gathered from the members' own records, and the series may have further members that aren't given here. A pair of members is compared in the methods that have both. The methods disagree on it if two put it in opposite orders, each by more than any stated margin, and it's otherwise too close to tell if one is within that margin. Signs are counted likewise. A percentage is null where the mean size is within the margin. Agreement between methods doesn't show that they're right.", "quantities": [{"quantity": "the adsorption energy, in eV", "methods_and_checks": ["Plane-wave PAW DFT on slabs in the DFT code, with no zero-point terms. A learned potential proposed the structures, r²SCAN+rVV10 converged them, and any other method is a single point on those. This sort of step missed our check against measurements. Against 10 barriers from the gas to the dissociation of H₂, CH₄ and NH₃ on elemental metals, derived from experiments, r²SCAN+rVV10 was off by 0.34 eV on average (55% of their mean size), and too low in 9. Of 24 differences over 0.3 eV between those cases, r²SCAN+rVV10 had the right sign in 24, and was off by 0.26 eV (35%) on average. Most of the references are for a rigid face, where ours relaxes. That of H₂ on Ru is on the way in from the gas, where ours is a later saddle. No precursor was checked. RPBE has no dispersion term, so can put a state that dispersion binds, as it does a large adsorbed molecule, far too high. The methods' agreement is therefore also counted without it."], "members": [{"member": "Co", "note": "Its own record lists a doubt. The program warned of one of its states in rev-vdW-DF2 and RPBE.", "r²SCAN+rVV10": -0.98, "rev-vdW-DF2": -0.79, "RPBE": 0.28}, {"member": "Ru", "note": "Its own record lists a doubt. Its path starts with one bond already parted, for which no saddle was located. Its path starts with a bond already parted, so its barrier may be only a later part's. The program warned of one of its states in rev-vdW-DF2 and RPBE.", "r²SCAN+rVV10": -0.77, "rev-vdW-DF2": -0.61, "RPBE": 0.33}], "agreement": {"margin": 0.03, "all methods but RPBE": {"on_each_member's_sign": {"agree": 2, "disagree": 0}, "on_each_pair's_order": {"agree": 1, "disagree": 0}}, "all methods": {"on_each_member's_sign": {"agree": 0, "disagree": 2}, "on_each_pair's_order": {"agree": 1, "disagree": 0}}, "rev-vdW-DF2 against r²SCAN+rVV10": {"on_each_member's_sign": {"agree": 2, "disagree": 0}, "on_each_pair's_order": {"agree": 1, "disagree": 0}, "mean_difference": 0.175, "mean_absolute_difference_as_percent_of_the_mean_size": 20.0, "mean_absolute_difference_in_changes_between_members_as_percent_of_their_mean_size": 14.3}, "RPBE against r²SCAN+rVV10": {"on_each_member's_sign": {"agree": 0, "disagree": 2}, "on_each_pair's_order": {"agree": 1, "disagree": 0}, "mean_difference": 1.18, "mean_absolute_difference_as_percent_of_the_mean_size": 134.9, "mean_absolute_difference_in_changes_between_members_as_percent_of_their_mean_size": 76.2}}}, {"quantity": "the reaction energy, in eV", "methods_and_checks": ["Plane-wave PAW DFT on slabs in the DFT code, with no zero-point terms. A learned potential proposed the structures, r²SCAN+rVV10 converged them, and any other method is a single point on those. This sort of step missed our check against measurements. Against 10 barriers from the gas to the dissociation of H₂, CH₄ and NH₃ on elemental metals, derived from experiments, r²SCAN+rVV10 was off by 0.34 eV on average (55% of their mean size), and too low in 9. Of 24 differences over 0.3 eV between those cases, r²SCAN+rVV10 had the right sign in 24, and was off by 0.26 eV (35%) on average. Most of the references are for a rigid face, where ours relaxes. That of H₂ on Ru is on the way in from the gas, where ours is a later saddle. No precursor was checked. RPBE has no dispersion term, so can put a state that dispersion binds, as it does a large adsorbed molecule, far too high. The methods' agreement is therefore also counted without it."], "members": [{"member": "Co", "note": "Its own record lists a doubt.", "r²SCAN+rVV10": -2.7, "rev-vdW-DF2": -2.64, "RPBE": -0.75}, {"member": "Mg", "note": "Its own record lists a doubt.", "rev-vdW-DF2": -0.79, "RPBE": 1.11}, {"member": "Ru", "note": "Its own record lists a doubt. Its path starts with a bond already parted, so its barrier may be only a later part's.", "r²SCAN+rVV10": -1.84, "rev-vdW-DF2": -1.49, "RPBE": 0.31}]}]}